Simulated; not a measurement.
{"formula": "Sr2Zn4AlSn3", "space_group": "P-4m2", "property": "plasma frequency and Fermi velocity", "method": {"name": "r²SCAN", "program": "The DFT code and BoltzTraP2 26.3.1", "known_error": "In our tests on 28 metals, its plasma frequencies missed the measured ones by 13% in the median and were mostly too high, most of all in the magnets Fe and FeSn, at 1.7 and 2.6 times the measured."}, "notes": ["BoltzTraP2 interpolated the bands from 3927 irreducible k-points. The sums over the Fermi surface are at 300 K, without spin–orbit coupling. The plasma frequency is Drude's, unscreened. All electrons are taken to have one mean free path λ, which isn't calculated. Correlations that make electrons heavier are left out."], "structure": {"cell": {"a": 4.506, "c": 11.42}, "sites": [["Sr", "2g", 0, 0.5, 0.2486], ["Zn", "1a", 0, 0, 0], ["Zn", "1b", 0.5, 0.5, 0], ["Zn", "2g", 0, 0.5, 0.6335], ["Al", "1c", 0.5, 0.5, 0.5], ["Sn", "1d", 0, 0, 0.5], ["Sn", "2g", 0, 0.5, 0.8648]], "relaxed_in": "r²SCAN", "starting_structure": "a calculated one from the Alexandria database"}, "values": {"plasma_frequency_eV": 4.3, "rms_fermi_velocity_1e5_m_per_s": 8.51, "resistivity_times_mean_free_path_1e-16_ohm_m2": 25.0, "lowest_plasma_frequency_eV": 1.7, "highest_plasma_frequency_eV": 5.12, "resistivity_times_mean_free_path_along_best_axis_1e-16_ohm_m2": 18.1, "resistivity_times_mean_free_path_along_worst_axis_1e-16_ohm_m2": 107}, "ground_state": {"method": "r²SCAN", "program": "dft", "energy_above_hull_meV_per_atom": 11, "magnetic_order": "none"}, "notes_on_the_results": {"notes": ["The plasma frequency is 5.12 eV in the ab plane and 1.70 along c, with a root mean square of 4.30. On their own k-mesh, these sums have 0.23 states per eV and atom at the Fermi level.", "The resistivity times λ is 18.1 × 10⁻¹⁶ Ω m² in the ab plane and 107 along c, with a harmonic mean of 25.0."]}, "run_times": {"this_property": ["r²SCAN single point with band energies (10 atoms, 196 k-points, bands at 42 k-points): 35 s on 4 vCPUs (AMD EPYC).", "r²SCAN single point with band energies, 11 runs (10 atoms, 196 k-points): from 14 s (bands at 98 k-points) to 89 s (bands at 1,963 k-points) on 16 vCPUs (AMD EPYC), summing to 6.1 min.", "BoltzTraP2, band interpolation and Boltzmann transport, 5 runs (10 atoms): from 5 s (4 bands, 42 irreducible k-points) to 19 s (6 bands, 1,440 irreducible k-points) on 4 vCPUs (Intel Xeon), summing to 43 s.", "BoltzTraP2, band interpolation and Boltzmann transport (10 atoms, 6 bands, 3,927 irreducible k-points): 88 s on 32 vCPUs (AMD EPYC).", "Together these used 2.5 vCPU-hours."]}}